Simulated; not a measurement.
{"formula": "PtGe", "space_group": "C2/m", "property": "Bader charges", "method": {"name": "r²SCAN, with Bader's analysis of the density", "program": "our DFT code", "known_error": "In our tests on over 100 crystals, our DFT code's and VASP's mean charges of an element differed by 0.01 e in the median, and by about 0.3 e at most, in perchlorates, where our DFT code's match a calculation with all the electrons."}, "notes": ["A Bader charge is not an oxidation state: in a salt it's usually smaller, and in an alloy it also counts how the atoms share the space.", "Our own script averages the atoms' charges, and gives any maximum of the density on a bond between two like atoms of a non-metal or metalloid to those atoms.", "Electrons between the atoms, as in an electride, count as an atom's unless the density has a maximum there.", "The values leave out spin–orbit coupling."], "values": {"mean_charges_e": {"Pt": -0.69, "Ge": 0.69}, "mean_basin_volumes_Å3": {"Pt": 20.2, "Ge": 13.8}}, "structure": {"cell": {"a": 5.793, "b": 4.768, "c": 5.025, "beta": 101.73}, "sites": [["Pt", "4i", 0.2333, 0, 0.1741], ["Ge", "4i", 0.325, 0, 0.6863]], "relaxed_in": "r²SCAN", "starting_structure": "a calculated one from the Alexandria database"}, "ground_state": {"method": "r²SCAN", "program": "our DFT code", "energy_above_hull_meV_per_atom": 100, "magnetic_order": "none"}, "notes_on_the_results": {"notes": ["The remaining notes are on the crystal's structure and ground state.", "The crystal lies 100 meV per atom above another structure of this formula, a measured one (COD 2107071) in space group Pnma."]}, "run_times": {"this_property": ["Our DFT code, r²SCAN single point with Bader charges (4 atoms, 3,179 k-points): 17 s on 16 vCPUs (AMD EPYC)."]}}